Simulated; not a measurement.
{"formula": "Sr3Cu2Sc2O5S2", "space_group": "I4/mmm", "property": "relaxed structure and ground state", "method": {"name": "revPBE", "program": "dft", "in_general": "The crystal is relaxed with density functional theory in a plane-wave PAW code, using revPBE, a GGA functional, with spin. DFT starts from a learned potential's guess (PET-MAD or PET-OMat) where that lies near the starting structure, and from the starting structure too where the guess goes far. A few collinear magnetic orders are tried wherever a moment survives, and the relaxation keeps the starting symmetry unless such an order lowers it. All this is at 0 K, for perfectly ordered crystals, without zero-point energy, spin–orbit coupling, a Hubbard U or long-range dispersion forces."}, "structure": {"cell": {"a": 4.118, "c": 26.525}, "sites": [["Sr", "2a", 0, 0, 0], ["Sr", "4e", 0, 0, 0.1441], ["Cu", "4d", 0, 0.5, 0.25], ["Sc", "4e", 0, 0, 0.4245], ["O", "2b", 0, 0, 0.5], ["O", "8g", 0, 0.5, 0.0861], ["S", "4e", 0, 0, 0.3009]], "relaxed_in": "revPBE", "starting_structure": "a measured one from the Crystallography Open Database", "before_relaxation": {"space_group": "I4/mmm", "cell": {"a": 4.076, "c": 25.985}, "sites": [["Sr", "2a", 0, 0, 0], ["Sr", "4e", 0, 0, 0.1431], ["Cu", "4d", 0, 0.5, 0.25], ["Sc", "4e", 0, 0, 0.427], ["O", "2b", 0, 0, 0.5], ["O", "8g", 0, 0.5, 0.087], ["S", "4e", 0, 0, 0.305]]}}, "values": {"volume_Å3_per_atom": 16.07, "density_g_per_cm3": 4.61, "formation_energy_eV_per_atom": -2.277, "band_gap_eV": 1.59, "least_direct_gap_eV": 1.59, "magnetic_order": "none"}, "measured": ["Measured at an unlisted temperature: a = 4.076 Å and c = 25.985 Å (Otzschi et al., Journal of Low Temperature Physics 117, 729, 1999; COD 1521707). The relaxed volume is 4.2% larger. In the measured cell, the relaxed fractional coordinates put every atom within 0.11 Å of its measured place."], "notes_on_the_results": {"notes": ["Relaxed Sr₃Cu₂Sc₂O₅S₂: space group I4/mmm, 14 atoms in the primitive cell, 16.07 Å³ per atom, 4.61 g/cm³", "Neighbours: Sr1 has 12 O (4 at 2.91 and 8 at 3.07 Å) [SrO₁₂ cuboctahedron]. Sr2 has 4 O at 2.57 Å and 4 S at 3.26 Å. Cu has 4 S at 2.46 Å and 4 Cu at 2.91 Å [CuS₄ tetrahedron]. Sc has 5 O (1 at 2.00 and 4 at 2.08 Å) and 1 S at 3.28 Å [ScO₅ square pyramid]. O1 has 2 Sc at 2.00 Å (180° apart) and 4 Sr at 2.91 Å. O2 has 2 Sc at 2.08 Å (165° apart) and 4 Sr (2 at 2.57 and 2 at 3.07 Å). S has 4 Cu at 2.46 Å, 4 Sr at 3.26 Å and 1 Sc at 3.28 Å. The shortest Sr–Sc distance is 3.43 Å, Sr–Cu 3.48 Å and Sr–Sr 3.82 Å.", "Formation energy: −2.277 eV per atom, from fcc Sr (space group Fm-3m, ferromagnetic in revPBE, unlike the real metal), fcc Cu (space group Fm-3m), hcp Sc (space group P6_3/mmc, ferromagnetic in revPBE, unlike the real metal), O₂ molecules and orthorhombic S₈ (space group Fddd).", "Magnetism: no moments survive from a start with parallel spins.", "Band gap (revPBE): 1.59 eV, direct, at Γ."]}, "run_times": {"this_calculation": ["revPBE single point, 2 runs (14 atoms): 8 s (49 k-points, spin-polarised) and 12 s (243 k-points) on 4 vCPUs (Intel Xeon).", "revPBE relaxation (14 atoms, 49 k-points, 7 steps): 12 s on 4 vCPUs (Intel Xeon).", "revPBE single point with band energies, 2 runs (14 atoms, 49 k-points): 7 s (bands at 44 k-points) and 8 s (bands at 3 k-points) on 4 vCPUs.", "Together these used 3.1 vCPU-minutes."]}}